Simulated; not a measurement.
{"material": "TiSi on diamond(001)", "family": "contacts to diamond", "design": {"semiconductor": "diamond", "face": "(001)", "contact": "TiSi", "termination": null}, "name": "TiSi on diamond(001)", "semiconductor": "diamond", "semiconductor_face": "(001)", "contact": "TiSi", "contact_structure": "FeB type", "contact_space_group": "Pnma", "spin": "none, so any magnetic order is left out", "terminating_element": null, "segregated_element": null, "method": "Periodic cells of alternating semiconductor and contact, each with two interfaces and its own orientation of the contact, which takes the strain. The learned potential PET-MAD chose each cell's endings and arrangement. Our DFT code then relaxed all but the semiconductor's middle in r²SCAN (PAW, 480 eV). A barrier joins r²SCAN's Fermi level to the bulk's HSE06 band edges through the electrostatic potential in that middle, with spin–orbit coupling in the valence edge. It and the interface energy are means of the cell's two interfaces. The interface energy is against the bulk semiconductor and the strained contact, whose strain energy is the learned potential's, at the chemical potentials given, and against the pure element for any added atoms. A relaxation has settled once its forces are under 0.12 eV/Å and the next step promises under 0.03 eV, or once they are under 0.35 eV/Å and two steps have gained under 0.03 eV.", "check_against_measurements": {"summary": "This method failed its comparison with measurements on such contacts. Against published hole barriers of 38 contacts on bare or terminated diamond, it was 0.62 eV off (root mean square), and 0.31 eV too high on average. The difference between two contacts or terminations was 0.66 eV off, which ties with the 0.67 eV of predicting none. Compounds and interface energies are unchecked. That comparison came before terminated faces were made to keep their order, and a rerun of most of those cases was no better. The calculated gap is 5.30 eV, against a measured 5.47 (as quoted by Baumann and Nemanich, Journal of Applied Physics 83, 2072, 1998). So these values are this method's, and aren't known to be a real contact's.", "properties": {}}, "notes": ["with one cell, the barrier is that of the arrangement found, and another search could give a different one", "every interface is clean and at 0 K; the search lets the outer 3 to 4 Å of each crystal mix, which for a reactive metal can take up most or all of the contact, as that may be only 11 Å thick", "the search is short and can miss the lowest arrangement, and the barriers have no image lowering or band bending", "the k-mesh is shifted to leave out the zone's centre, so states at a band's very edge aren't sampled; a negative barrier means that the Fermi level lies in the band, and its size is rough", "VASP supplied the band edges' small steps from the k-mesh to the true extrema, and the spin–orbit shift"], "electron_barrier_eV": 3.9, "hole_barrier_eV": 1.4, "hse06_band_gap_eV": 5.3, "interface_energy_J_per_m2": 2.94, "values_are": "means over the cells", "cells_without_a_result": 0, "barrier_standard_error_eV": 0.14, "barrier_standard_error_is": "from the 0.14 eV by which such a contact's cells usually scatter", "chemical_potentials_against_the_elements_eV": {"C": 0.0, "Ti": -0.8, "Si": -0.8}, "cells": [{"contact_face": "(100)", "contact_strains_percent": [4.0, 0.9], "area_angstrom2": 38.0, "formula": "C132Si16Ti20", "electron_barrier_eV": 3.9, "hole_barrier_eV": 1.4, "interface_energy_J_per_m2": 2.94, "k_mesh": [6, 4, 1], "largest_force_eV_per_angstrom": 0.257, "relaxation_settled": true, "thickest_mixed_layer_angstrom": 0.0, "contact_atoms": 36, "contact_atoms_over_3.6_angstrom_from_the_semiconductors": 22, "structure_from_the_learned_potential": {"lattice_angstrom": [[5.035, 0.0, 0.0], [0.0, 7.553, 0.0], [1.256, 1.886, 34.559]], "species": ["Ti", "Ti", "Si", "Si", "Si", "Si", "Ti", "Ti", "Ti", "Ti", "C", "C", "C", "C", "C", "C", "C", "C", "C", "C", "C", "C", "C", "C", "C", "C", "C", "C", "C", "C", "C", "C", "C", "C", "C", "C", "C", "C", "C", "C", "C", "C", "C", "C", "C", "C", "C", "C", "C", "C", "C", "C", "C", "C", "C", "C", "C", "C", "C", "C", "C", "C", "C", "C", "C", "C", "C", "C", "C", "C", "C", "C", "C", "C", "C", "C", "C", "C", "C", "C", "C", "C", "C", "C", "C", "C", "C", "C", "C", "C", "C", "C", "C", "C", "C", "C", "C", "C", "C", "C", "C", "C", "C", "C", "C", "C", "C", "C", "C", "C", "C", "C", "C", "C", "C", "C", "C", "C", "C", "C", "C", "C", "C", "C", "C", "C", "C", "C", "C", "C", "C", "C", "C", "C", "C", "C", "C", "C", "C", "C", "C", "C", "Ti", "Ti", "Ti", "Ti", "Si", "Si", "Si", "Si", "Ti", "Ti", "Ti", "Ti", "Si", "Si", "Si", "Si", "Ti", "Ti", "Ti", "Ti", "Si", "Si", "Si", "Si", "Ti", "Ti"], "cartesian_positions_angstrom": [[2.584, 5.733, -14.036], [2.584, 1.814, -14.033], [0.191, 1.886, -13.149], [0.193, 5.665, -13.149], [3.71, 3.775, -12.894], [3.751, 7.551, -12.601], [1.249, 3.776, -11.622], [1.255, 0.004, -11.499], [3.788, 2.138, -10.947], [3.791, 5.415, -10.946], [2.533, 3.775, -9.907], [5.033, 3.771, -9.909], [2.497, 6.75, -9.693], [2.498, 0.797, -9.692], [0.032, 6.754, -9.686], [0.029, 0.796, -9.687], [3.784, 3.774, -9.034], [1.262, 3.776, -9.026], [3.781, 1.154, -8.878], [3.783, 6.396, -8.878], [1.264, 6.391, -8.863], [1.262, 1.157, -8.864], [1.268, 5.066, -8.074], [1.259, 2.484, -8.081], [3.778, 5.06, -8.058], [3.782, 2.487, -8.061], [3.788, -0.0, -7.888], [1.265, -0.004, -7.873], [2.526, 5.031, -7.164], [5.038, 5.035, -7.162], [2.519, 2.505, -7.167], [-0.0, 2.511, -7.161], [0.007, 7.554, -7.034], [2.524, 7.555, -7.036], [2.522, 3.768, -6.262], [5.034, 3.773, -6.261], [2.521, 1.276, -6.199], [5.034, 1.277, -6.205], [2.524, 6.274, -6.214], [5.036, 6.275, -6.206], [1.256, 3.78, -5.362], [3.781, 3.777, -5.357], [3.779, 1.272, -5.325], [1.268, 6.277, -5.337], [1.256, 1.273, -5.329], [3.776, 6.277, -5.331], [3.777, 2.524, -4.45], [1.255, 5.029, -4.453], [1.263, -0.005, -4.45], [3.778, 5.031, -4.445], [1.258, 2.526, -4.452], [3.774, -0.005, -4.45], [2.518, 0.0, -3.561], [2.518, 2.518, -3.561], [2.518, 5.036, -3.561], [0.0, 0.0, -3.561], [0.0, 2.518, -3.561], [0.0, 5.036, -3.561], [2.518, 1.259, -2.67], [2.518, 3.777, -2.67], [2.518, 6.294, -2.67], [0.0, 1.259, -2.67], [0.0, 3.777, -2.67], [5.036, 6.294, -2.67], [3.777, 6.294, -1.78], [3.777, 1.259, -1.78], [3.777, 3.777, -1.78], [1.259, 6.294, -1.78], [1.259, 1.259, -1.78], [1.259, 3.777, -1.78], [3.777, 7.553, -0.89], [3.777, 2.518, -0.89], [3.777, 5.036, -0.89], [1.259, 7.553, -0.89], [1.259, 2.518, -0.89], [1.259, 5.036, -0.89], [0.0, 5.036, 0.0], [0.0, 0.0, 0.0], [0.0, 2.518, 0.0], [2.518, 5.036, 0.0], [2.518, 0.0, 0.0], [2.518, 2.518, 0.0], [0.0, 6.294, 0.89], [0.0, 1.259, 0.89], [0.0, 3.777, 0.89], [2.518, 6.294, 0.89], [2.518, 1.259, 0.89], [2.518, 3.777, 0.89], [1.259, 3.777, 1.78], [1.259, 6.294, 1.78], [1.259, 1.259, 1.78], [3.777, 3.777, 1.78], [3.777, 6.294, 1.78], [3.777, 1.259, 1.78], [1.259, 5.036, 2.67], [1.259, 7.553, 2.67], [1.259, 2.518, 2.67], [3.777, 5.036, 2.67], [3.777, 7.553, 2.67], [3.777, 2.518, 2.67], [2.518, 2.518, 3.561], [2.518, 5.036, 3.561], [2.518, 0.0, 3.561], [5.036, 2.518, 3.561], [5.036, 5.036, 3.561], [5.036, 0.0, 3.561], [-0.006, 1.273, 4.435], [2.515, 6.28, 4.437], [2.516, 1.273, 4.441], [-0.003, 6.28, 4.44], [-0.008, 3.777, 4.466], [2.509, 3.776, 4.469], [1.25, 1.28, 5.316], [3.775, 1.277, 5.322], [3.773, 6.283, 5.323], [1.256, 6.285, 5.319], [1.254, 3.779, 5.369], [3.77, 3.776, 5.37], [1.25, 0.004, 6.149], [3.777, 0.003, 6.15], [1.249, 2.519, 6.267], [3.765, 2.519, 6.27], [3.781, 5.037, 6.269], [1.258, 5.042, 6.27], [-0.005, 0.008, 6.981], [2.513, 7.554, 6.997], [2.507, 2.497, 7.165], [2.523, 5.064, 7.165], [-0.011, 2.498, 7.177], [5.041, 5.063, 7.185], [-0.005, 1.172, 7.969], [-0.002, 6.396, 7.966], [2.52, 1.16, 7.984], [2.513, 6.395, 7.984], [0.0, 3.779, 8.137], [2.514, 3.778, 8.144], [1.233, 0.8, 8.791], [3.8, 0.802, 8.793], [3.798, 6.758, 8.793], [1.233, 6.756, 8.801], [3.768, 3.776, 9.008], [1.266, 3.778, 9.017], [2.524, 2.143, 10.048], [2.526, 5.411, 10.049], [5.022, 0.003, 10.605], [5.017, 3.775, 10.731], [2.482, 7.552, 11.705], [2.443, 3.775, 12.0], [3.961, 5.666, 12.254], [3.959, 1.885, 12.256], [1.317, 1.813, 13.139], [1.317, 5.733, 13.14], [3.886, 3.771, 14.133], [3.862, 7.549, 14.076], [1.403, 3.775, 14.918], [1.409, 7.548, 14.964], [5.016, 5.668, 15.524], [5.019, 1.878, 15.527], [2.564, 5.649, 16.345], [2.562, 1.893, 16.335], [0.045, 3.78, 17.318], [0.043, 7.536, 17.328], [2.499, 3.766, 18.14], [2.501, 7.556, 18.136], [3.922, 5.659, 18.747], [3.929, 1.886, 18.701], [1.37, 5.66, 19.53], [1.347, 1.882, 19.586]]}, "structure_relaxed_in_r2scan": {"lattice_angstrom": [[5.035, 0.0, 0.0], [0.0, 7.553, 0.0], [1.256, 1.889, 34.423]], "species": ["Ti", "Ti", "Si", "Si", "Si", "Si", "Ti", "Ti", "Ti", "Ti", "C", "C", "C", "C", "C", "C", "C", "C", "C", "C", "C", "C", "C", "C", "C", "C", "C", "C", "C", "C", "C", "C", "C", "C", "C", "C", "C", "C", "C", "C", "C", "C", "C", "C", "C", "C", "C", "C", "C", "C", "C", "C", "C", "C", "C", "C", "C", "C", "C", "C", "C", "C", "C", "C", "C", "C", "C", "C", "C", "C", "C", "C", "C", "C", "C", "C", "C", "C", "C", "C", "C", "C", "C", "C", "C", "C", "C", "C", "C", "C", "C", "C", "C", "C", "C", "C", "C", "C", "C", "C", "C", "C", "C", "C", "C", "C", "C", "C", "C", "C", "C", "C", "C", "C", "C", "C", "C", "C", "C", "C", "C", "C", "C", "C", "C", "C", "C", "C", "C", "C", "C", "C", "C", "C", "C", "C", "C", "C", "C", "C", "C", "C", "Ti", "Ti", "Ti", "Ti", "Si", "Si", "Si", "Si", "Ti", "Ti", "Ti", "Ti", "Si", "Si", "Si", "Si", "Ti", "Ti", "Ti", "Ti", "Si", "Si", "Si", "Si", "Ti", "Ti"], "cartesian_positions_angstrom": [[2.63, 5.736, -14.029], [2.63, 1.816, -14.027], [0.214, 1.884, -13.118], [0.211, 5.668, -13.12], [3.734, 3.776, -12.862], [3.777, 7.553, -12.581], [1.24, 3.776, -11.593], [1.229, -0.002, -11.463], [3.788, 2.155, -10.932], [3.788, 5.397, -10.931], [2.529, 3.776, -9.902], [5.024, 3.776, -9.89], [2.496, 6.748, -9.705], [2.496, 0.804, -9.705], [0.02, 6.746, -9.69], [0.02, 0.807, -9.691], [3.776, 3.775, -9.002], [1.26, 3.773, -9.025], [3.777, 1.153, -8.871], [3.777, 6.401, -8.871], [1.26, 6.389, -8.872], [1.26, 1.167, -8.874], [1.262, 5.057, -8.088], [1.26, 2.494, -8.08], [3.775, 5.058, -8.063], [3.776, 2.493, -8.06], [3.774, 0.0, -7.887], [1.259, 0.002, -7.885], [2.514, 5.045, -7.167], [5.04, 5.048, -7.169], [2.516, 2.515, -7.162], [0.002, 2.514, -7.162], [0.0, 7.548, -7.043], [2.516, 7.549, -7.041], [2.518, 3.782, -6.269], [5.035, 3.784, -6.272], [2.517, 1.272, -6.214], [5.036, 1.272, -6.216], [2.519, 6.277, -6.207], [5.036, 6.278, -6.206], [1.257, 3.775, -5.366], [3.778, 3.773, -5.365], [3.777, 1.277, -5.335], [1.26, 6.28, -5.326], [1.259, 1.276, -5.333], [3.776, 6.279, -5.325], [3.777, 2.522, -4.451], [1.259, 5.027, -4.452], [1.259, 0.004, -4.448], [3.776, 5.026, -4.452], [1.259, 2.524, -4.452], [3.777, 0.005, -4.449], [2.518, 0.0, -3.561], [2.518, 2.518, -3.561], [2.518, 5.036, -3.561], [0.0, 0.0, -3.561], [0.0, 2.518, -3.561], [0.0, 5.036, -3.561], [2.518, 1.259, -2.67], [2.518, 3.777, -2.67], [2.518, 6.294, -2.67], [0.0, 1.259, -2.67], [0.0, 3.777, -2.67], [5.036, 6.294, -2.67], [3.777, 6.294, -1.78], [3.777, 1.259, -1.78], [3.777, 3.777, -1.78], [1.259, 6.294, -1.78], [1.259, 1.259, -1.78], [1.259, 3.777, -1.78], [3.777, 7.553, -0.89], [3.777, 2.518, -0.89], [3.777, 5.036, -0.89], [1.259, 7.553, -0.89], [1.259, 2.518, -0.89], [1.259, 5.036, -0.89], [0.0, 5.036, 0.0], [0.0, 0.0, 0.0], [0.0, 2.518, 0.0], [2.518, 5.036, 0.0], [2.518, 0.0, 0.0], [2.518, 2.518, 0.0], [0.0, 6.294, 0.89], [0.0, 1.259, 0.89], [0.0, 3.777, 0.89], [2.518, 6.294, 0.89], [2.518, 1.259, 0.89], [2.518, 3.777, 0.89], [1.259, 3.777, 1.78], [1.259, 6.294, 1.78], [1.259, 1.259, 1.78], [3.777, 3.777, 1.78], [3.777, 6.294, 1.78], [3.777, 1.259, 1.78], [1.259, 5.036, 2.67], [1.259, 7.553, 2.67], [1.259, 2.518, 2.67], [3.777, 5.036, 2.67], [3.777, 7.553, 2.67], [3.777, 2.518, 2.67], [2.518, 2.518, 3.561], [2.518, 5.036, 3.561], [2.518, 0.0, 3.561], [5.036, 2.518, 3.561], [5.036, 5.036, 3.561], [5.036, 0.0, 3.561], [0.001, 1.273, 4.441], [2.517, 6.28, 4.441], [2.517, 1.273, 4.441], [0.001, 6.28, 4.442], [-0.001, 3.777, 4.473], [2.518, 3.776, 4.474], [1.258, 1.275, 5.323], [3.776, 1.273, 5.322], [3.776, 6.281, 5.322], [1.259, 6.278, 5.323], [1.258, 3.778, 5.377], [3.777, 3.776, 5.38], [1.257, -0.0, 6.151], [3.778, 0.0, 6.153], [1.256, 2.514, 6.274], [3.779, 2.51, 6.274], [3.781, 5.043, 6.274], [1.256, 5.041, 6.276], [0.001, 0.001, 6.994], [2.515, 7.553, 6.996], [2.517, 2.494, 7.171], [2.519, 5.059, 7.171], [0.0, 2.497, 7.192], [5.036, 5.056, 7.196], [0.0, 1.167, 7.982], [0.001, 6.388, 7.981], [2.518, 1.152, 7.981], [2.517, 6.4, 7.981], [0.002, 3.775, 8.136], [2.517, 3.776, 8.112], [1.236, 0.805, 8.814], [3.797, 0.808, 8.8], [3.797, 6.746, 8.8], [1.236, 6.748, 8.815], [3.765, 3.776, 8.999], [1.27, 3.776, 9.012], [2.529, 2.155, 10.041], [2.529, 5.398, 10.042], [5.004, 0.0, 10.573], [5.016, 3.776, 10.703], [2.516, 7.552, 11.691], [2.473, 3.776, 11.972], [3.989, 5.668, 12.229], [3.986, 1.884, 12.23], [1.37, 1.816, 13.14], [1.37, 5.735, 13.138], [3.929, 3.777, 14.091], [3.896, 7.552, 14.046], [1.444, 3.777, 14.886], [1.44, 7.551, 14.936], [5.047, 5.671, 15.464], [5.046, 1.881, 15.467], [2.587, 5.656, 16.288], [2.578, 1.896, 16.276], [0.069, 3.785, 17.246], [0.06, 7.545, 17.257], [2.53, 3.769, 18.069], [2.528, 7.559, 18.066], [3.962, 5.663, 18.648], [3.958, 1.889, 18.598], [1.411, 5.663, 19.442], [1.378, 1.888, 19.488]]}}], "notes_on_the_results": {"notes": ["the chemical potentials given are in the middle of the range that the two crystals allow; the search could add or remove atoms at those, as if from a reservoir, and the interface energy includes what that gained; had the two crystals been their only source, with pure elements left over, the same cells would give about 3.6 J/m², or less if those elements reacted in turn"]}, "run_times": ["structure search with the learned potential PET-MAD, 2 runs (168 atoms): 984 to 1,322 s each on 16 vCPUs (AMD EPYC).", "r²SCAN relaxation in our DFT code (168 atoms): 364 s on 16 vCPUs (Intel Xeon).", "r²SCAN single point in our DFT code (168 atoms): 422 s on 16 vCPUs (Intel Xeon)."]}